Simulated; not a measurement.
{"formula": "Rb2Cu2Si8O19", "space_group": "P2_1/m", "property": "magnetic ground state among collinear orders", "method": {"name": "r²SCAN+U (U = 3 eV on Cu)", "program": "dft", "known_error": "It can choose the wrong order, or give one to a crystal that really has none, and on three antiferromagnets of divalent Cu in our tests, r²SCAN with a U made the strongest coupling 1.3 to 1.9 times the measured one. Its competing phases and elements may have used any of our builds. Put on one zero, their energies agreed within 0.13 meV per atom in nine of ten, but about one magnetic run in fifty ended in another state."}, "notes": ["The moments are spins alone, and a site's is that within a sphere whose radius is about 0.4 of its atom's shortest bond.", "A label such as O7 counts that element's sites, in the structure's order.", "In our tests on ten oxides and oxychlorides of divalent Cu, the gap in r²SCAN with a U missed measured ones by 0.4 eV on average, and was from 1.0 too narrow to 0.4 too wide."], "caution": "Some of these results are doubtful; see the notes after them.", "structure": {"cell": {"a": 9.832, "b": 8.41, "c": 11.517, "beta": 95.47}, "sites": [["Rb", "2e", 0.0314, 0.25, 0.5609], ["Rb", "2e", 0.399, 0.25, 0.0263], ["Cu", "4f", 0.3494, 0.0083, 0.5187], ["Si", "4f", 0.0689, 0.0649, 0.889], ["Si", "4f", 0.1552, 0.0688, 0.2846], ["Si", "4f", 0.3104, 0.562, 0.7754], ["Si", "4f", 0.4219, 0.5658, 0.2595], ["O", "2a", 0, 0, 0], ["O", "2e", 0.1096, 0.25, 0.9098], ["O", "2e", 0.1022, 0.25, 0.258], ["O", "2e", 0.6208, 0.25, 0.7619], ["O", "2e", 0.652, 0.25, 0.219], ["O", "4f", 0.0345, 0.5486, 0.227], ["O", "4f", 0.1845, 0.0268, 0.4187], ["O", "4f", 0.2107, 0.5283, 0.8786], ["O", "4f", 0.2504, 0.0046, 0.6528], ["O", "4f", 0.2904, 0.0426, 0.2125], ["O", "4f", 0.4567, 0.0247, 0.8236], ["O", "4f", 0.4696, 0.5244, 0.3936]], "relaxed_in": "r²SCAN+U (U = 3 eV on Cu)", "starting_structure": "a measured one from the Crystallography Open Database"}, "values": {"magnetic_order": "antiferromagnetic", "kind_of_order_is_decided_in_this_method": true, "net_moment_μB_per_formula_unit": 0.0, "site_moments_μB": {"Cu": [0.73, -0.73], "O7": [0.05, -0.05], "O9": [0.06, -0.06]}, "list_of_orders": [{"order": "spins opposed in all of the Cu–Cu pairs at 3.02 Å, all at 4.07 Å, none at 6.86 Å and none at 11.19 Å", "energy_meV_per_magnetic_atom": -8.6}, {"order": "spins opposed in all of the Cu–Cu pairs at 3.02 Å, all at 4.07 Å, none at 6.86 Å and all at 11.19 Å", "energy_meV_per_magnetic_atom": -8.6}, {"order": "the ground state's order (spins opposed in all of the Cu–Cu pairs at 3.02 Å, all at 4.07 Å, all at 6.86 Å and all at 11.19 Å)", "energy_meV_per_magnetic_atom": -8.6}, {"order": "spins opposed in all of the Cu–Cu pairs at 3.02 Å, all at 4.07 Å, all at 6.86 Å and none at 11.19 Å", "energy_meV_per_magnetic_atom": -8.6}, {"order": "parallel spins", "energy_meV_per_magnetic_atom": 0}]}, "ground_state": {"method": "r²SCAN+U", "program": "dft", "energy_above_hull_meV_per_atom": 0}, "notes_on_the_results": {"notes": ["By their coarse meshes of k-points, the list's energies can be several meV off.", "Spins are opposed in all of the Cu–Cu pairs at 3.04 Å and in all at 4.07 Å. The spins form alternating (1 1 −2) layers, 2.3 Å apart.", "This is the lowest state found from 20 collinear starts. The list's distances and energies, per Cu, are from rougher runs with fewer k-points, on the structure relaxed from parallel spins. With the two compared states relaxed and with the full k-points, this state lies 9.3 meV per Cu below parallel spins. The list leaves out further states, from −8.6 up.", "The electrons with a U may settle in several states, and this is the lowest that a search found in this cell."]}}